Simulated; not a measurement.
{"material": "amorphous Zn₅₀Ge₂₆Si₂₄ oxide", "nominal_atomic_percent": {"Ge": 10.4, "O": 60.0, "Si": 9.6, "Zn": 20.0}, "how_its_cells_were_made": "The learned potential PET-MAD-S 1.6 cooled 6 melts of about 100 atoms (starting temperature 3600 to 4100 K) at 80 to 89 K/ps, with its pressure corrected to DFT's, to 45% of their starting temperature, and then to 300 K in a few ps. VASP, in r²SCAN+rVV10 without spin, then relaxed each glass's atoms and volume at 0 K. Springs kept the hot anions from pairing. So fast a quench leaves more disorder than a real glass has, and the composition may really crystallise or unmix.", "cells": 6, "density": {"method": "The volume that VASP's r²SCAN+rVV10 gave after the learned potential's quench.", "known_error": "It was 4% from the measured density (root mean square) in 45 oxide glasses and dense films.", "g_per_cm3": 4.38}, "thermal_conductivity": {"method": "Calculated by the harmonic theory of Allen and Feldman, in r²SCAN+rVV10 without spin, by our plane-wave PAW DFT code. That relaxed each cell's atoms again at its volume, to 0.003 eV/Å, and found its force constants by perturbation theory, at 500 eV and Γ. They were interpolated to 4×4×4 wavevectors, with the long-ranged forces of the Born charges. A mode's diffusivity sums its couplings to the others by the heat flux, and we gave that sum's delta function a Gaussian's standard deviation of 1.1 to 1.2 meV, which is four spacings of the lower half of the modes. The modes have Bose–Einstein statistics, and the structure is frozen at every temperature. Anharmonicity, the long free paths of sound waves, any electrons' heat and a film's interfaces are left out.", "known_error": "It usually reads low, and it failed its check on films. For about 55 bulk oxide glasses at room temperature, it gave a median 0.8 of the measured value, and 0.65 to 1.1 for eight in ten. About a quarter of those were measured as diffusivities, which we multiplied by our own heat capacities. For 19 oxide and nitride films the median was 0.8 too, but that range was 0.5 to 1.6, and it predicted the changes between one laboratory's films no better than assuming none. In–Zn and In–Ga–Zn oxides read 0.45 to 0.75, and no oxide of Hf or Zr could be checked. Other temperatures are nearly unchecked, and the cold values can be much lower still, as Si₃N₄'s was at 100 K.", "numerical_tests": "In tests on three to fourteen oxide cells each, other k-points, a higher cutoff or HSE06 moved the value at 300 K by under 2%. Twice the atoms moved Al₂O₃'s by 2%, and SiO₂'s by −1 ± 8%. VASP's force constants, with our own sum, agreed within 3% in two cells.", "at_300_k_w_per_m_k": 0.666, "its_standard_error_over_the_cells": 0.02, "by_cell_at_300_k_w_per_m_k": {"1": 0.667, "2": 0.61, "3": 0.706, "4": 0.639, "5": 0.664, "6": 0.707}, "thermal_diffusivity_at_300_k_mm2_per_s": 0.282, "by_temperature_w_per_m_k": {"100 K": 0.398, "150 K": 0.511, "200 K": 0.583, "250 K": 0.631, "300 K": 0.666, "400 K": 0.709, "500 K": 0.735, "600 K": 0.751}}, "minimum_thermal_conductivity": {"method": "Cahill and Pohl's formula, for comparison, with the speeds of sound from Voigt's averages of VASP's r²SCAN+rVV10 elastic constants. For those a learned potential proposed how the ions follow a strain.", "known_error": "For about 75 oxides and nitrides, the value at 300 K was a median 1.0 times the measured one, and 0.7 to 1.6 for eight in ten. Such cells' Young's moduli average about a fifth under the measured ones, so the speeds are probably a tenth low.", "longitudinal_and_transverse_speeds_km_per_s": [5.06, 2.62], "at_300_k_w_per_m_k": 0.95, "at_high_temperature_w_per_m_k": 1.1}, "thermodynamics": {"method": "Our harmonic sums over the same r²SCAN+rVV10 modes of our DFT code, at constant volume.", "known_error": "They weren't checked against measurements. They leave out anharmonicity, expansion, the glass transition and the configurational entropy.", "heat_capacity_j_per_g_k": {"100 K": 0.235, "150 K": 0.341, "200 K": 0.424, "250 K": 0.489, "300 K": 0.539, "400 K": 0.609, "500 K": 0.652, "600 K": 0.68}, "vibrational_entropy_at_300_k_j_per_k_and_mole_of_atoms": 19.3, "zero_point_energy_mev_per_atom": 77.5}, "vibrations": {"method": "Our sums over the same harmonic r²SCAN+rVV10 modes and Allen–Feldman diffusivities of our DFT code, with the cells pooled. A participation ratio is 1 where all atoms share a mode's energy equally.", "known_error": "They weren't checked against measurements. In four cells of various glasses, VASP's wavenumbers agreed within about 5 cm⁻¹ (root mean square). So small a cell describes the lowest band poorly, and overstates a localised mode's participation ratio.", "columns": ["per cent of the modes", "their mean diffusivity in mm²/s", "per cent of the conductivity at 300 K", "their mean participation ratio at Γ", "per cent of the infrared intensity at Γ, by the Born charges of every cell"], "by_wavenumber_per_cm": {"0 to 100": [9.7, 0.527, 25.3, 0.27, 0.9], "100 to 200": [19.3, 0.38, 35.1, 0.36, 4.3], "200 to 300": [15.0, 0.273, 18.2, 0.4, 7.1], "300 to 400": [11.5, 0.181, 8.3, 0.34, 8.4], "400 to 500": [10.6, 0.153, 5.6, 0.25, 12.1], "500 to 600": [9.3, 0.153, 4.2, 0.21, 11.5], "600 to 700": [5.4, 0.084, 1.1, 0.13, 6.2], "700 to 800": [5.0, 0.064, 0.6, 0.07, 10.0], "800 to 900": [5.2, 0.077, 0.6, 0.07, 12.6], "900 to 1000": [5.4, 0.127, 0.8, 0.1, 15.4], "1000 to 1100": [2.9, 0.111, 0.3, 0.06, 9.6], "1100 to 1200": [0.6, 0.097, 0.0, 0.04, 2.0]}}, "dielectric_response": {"method": "Perturbation theory in r²SCAN+rVV10 by our DFT code, on a shifted 2×2×2 mesh, with the ions' part from the harmonic modes at Γ. One soft mode can dominate that part in a cell, so these are medians over every cell.", "known_error": "These weren't themselves checked against measurements. In 356 oxide cells both constants were a median 2% above those of a method in VASP, whose static constant erred by about 25% against measured oxides. That one was 1.6 to 1.8 times too high for five of nine films with much La or Zr, and only 0.4 to 0.6 of the four highest measured constants, those of Nb₂O₅, SrTa₂O₆, LaLuO₃ and a bismuth borate.", "electronic_dielectric_constant": 3.15, "static_dielectric_constant": 9.2, "mean_born_charges_e": {"Ge": 3.37, "O": -1.81, "Si": 3.24, "Zn": 2.14}}, "run_times": ["r²SCAN+rVV10 relaxation, perturbation theory with a field and Allen–Feldman sums in our DFT code, 6 runs (100 atoms): 409 to 661 s each on 16 vCPUs (AMD EPYC)."]}